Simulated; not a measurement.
{"material": "MoNi₄ on ZnO(0001)", "family": "contacts to zinc oxide and gallium oxide", "design": {"semiconductor": "ZnO", "face": "(0001)", "contact": "MoNi4"}, "name": "MoNi₄ on ZnO(0001)", "semiconductor": "ZnO", "semiconductor_face": "(0001)", "contact": "MoNi4", "contact_structure": "relaxed from COD 1523776", "contact_space_group": "I4/m", "spin": "none, so any magnetic order is left out", "terminating_element": null, "segregated_element": null, "method": "Periodic cells of alternating semiconductor and contact, each with two interfaces and its own orientation of the contact, which takes the strain. The learned potential PET-MAD chose each cell's endings and arrangement. Our DFT code then relaxed all but the semiconductor's middle in r²SCAN (PAW, 480 eV). A barrier joins r²SCAN's Fermi level to the bulk's HSE06 band edges through the electrostatic potential in that middle, with spin–orbit coupling in the valence edge. It is the named face's, and the interface energy is the mean of that face's and the opposite one's. The interface energy is against the bulk semiconductor and the strained contact, whose strain energy is the learned potential's, at the chemical potentials given, which are in the middle of any range that is left free, and against the pure element for any added atoms. That with no reservoir has each cell at the potentials that favour it least, of those that the two crystals allow. A relaxation has settled once its forces are under 0.12 eV/Å and the next step promises under 0.03 eV, or once they are under 0.35 eV/Å and two steps have gained under 0.03 eV.", "check_against_measurements": {"summary": "This method failed its comparison with measurements on such contacts. Against published electron barriers of 28 contacts on ZnO and β-Ga₂O₃, it was 0.57 eV off (root mean square), and 0.28 eV too low on average. The difference between two contacts was 0.75 eV off, which is worse than the 0.25 eV of predicting none, as it makes barriers vary with the metal far more than measured ones do. Compounds and interface energies are unchecked. That comparison came before the search was made to favour stoichiometric faces, and a rerun of most of its cases was still worse than predicting none. The calculated gaps of ZnO and β-Ga₂O₃ are only 2.50 and 4.19 eV, against a measured 3.35 (as quoted in Allen's thesis, University of Canterbury, 2008) and 4.88 (as quoted by Mock et al., Physical Review B 96, 245205, 2017), so hole barriers are probably too low. So these values are this method's, and aren't known to be a real contact's.", "properties": {}}, "notes": ["on this polar face the barrier is rough, as the potential's slope in the semiconductor's middle is followed in a straight line to the face", "every interface is clean and at 0 K; the search lets the outer 3 to 4 Å of each crystal mix, which for a reactive metal can take up most or all of the contact, as that may be only 11 Å thick", "the search is short and can miss the lowest arrangement, and the barriers have no image lowering or band bending", "the k-mesh is shifted to leave out the zone's centre, so states at a band's very edge aren't sampled; a negative barrier means that the Fermi level lies in the band, and its size is rough", "VASP supplied the band edges' small steps from the k-mesh to the true extrema, and the spin–orbit shift", "in choosing the cells, any more or less O than a stoichiometric face has was priced at whichever end of the semiconductor's range of chemical potentials favours it least", "the search could add or remove outer atoms, so the element that meets the contact needn't be the one that usually ends this face"], "caution": "Some of these results are doubtful; see the notes after them.", "electron_barrier_eV": 0.45, "hole_barrier_eV": 2.05, "hse06_band_gap_eV": 2.5, "interface_energy_J_per_m2": 2.08, "interface_energy_with_no_reservoir_J_per_m2": 2.09, "values_are": "means over the cells", "cells_without_a_result": 0, "barrier_standard_error_eV": 0.23, "barrier_standard_error_is": "from these cells' scatter", "chemical_potentials_against_the_elements_eV": {"Zn": -1.64, "O": -1.64, "Mo": -0.09, "Ni": -0.02}, "cells": [{"contact_face": "(101)", "contact_strains_percent": [-1.1, -3.0], "area_angstrom2": 36.3, "formula": "Mo8Ni30O36Zn36", "electron_barrier_eV": 0.68, "hole_barrier_eV": 1.82, "interface_energy_J_per_m2": 1.97, "rough_electron_barrier_at_the_opposite_face_eV": -0.27, "k_mesh": [6, 4, 1], "largest_force_eV_per_angstrom": 0.081, "relaxation_settled": true, "thickest_mixed_layer_angstrom": 0.0, "contact_atoms": 38, "contact_atoms_over_3.6_angstrom_from_the_semiconductors": 24, "structure_from_the_learned_potential": {"lattice_angstrom": [[0.0, 5.61, 0.0], [-6.478, 0.0, 0.0], [-1.347, -1.092, 35.691]], "species": ["Ni", "Ni", "Ni", "Ni", "Ni", "Ni", "Ni", "Ni", "Mo", "Mo", "Ni", "O", "O", "O", "O", "Zn", "Zn", "Zn", "Zn", "O", "O", "O", "O", "Zn", "Zn", "Zn", "Zn", "O", "O", "O", "O", "Zn", "Zn", "Zn", "Zn", "O", "O", "O", "O", "Zn", "Zn", "Zn", "Zn", "O", "O", "O", "O", "Zn", "Zn", "Zn", "Zn", "O", "O", "O", "O", "Zn", "Zn", "Zn", "Zn", "O", "O", "O", "O", "Zn", "Zn", "Zn", "Zn", "Zn", "O", "O", "Zn", "O", "Zn", "O", "Zn", "Zn", "O", "O", "Zn", "O", "O", "Zn", "Zn", "Ni", "Ni", "Ni", "Ni", "Ni", "Mo", "Mo", "Ni", "Ni", "Ni", "Ni", "Ni", "Ni", "Ni", "Ni", "Mo", "Mo", "Ni", "Ni", "Ni", "Ni", "Ni", "Ni", "Ni", "Ni", "Mo", "Mo"], "cartesian_positions_angstrom": [[-3.613, 0.469, -15.149], [-0.384, 3.292, -15.139], [-4.568, 3.85, -14.514], [-1.33, 1.032, -14.446], [-5.523, 1.578, -13.904], [-2.235, 4.424, -13.887], [-3.202, 2.154, -13.372], [-6.402, 5.003, -13.168], [-4.024, 5.54, -12.765], [-0.955, 2.74, -12.755], [-4.991, 3.229, -12.259], [-3.354, 5.609, -10.856], [-1.488, 2.787, -10.822], [-0.053, 0.004, -10.801], [-4.844, 2.834, -10.448], [-3.17, 1.893, -10.211], [-1.658, 4.718, -10.228], [-6.416, 1.758, -10.024], [-5.0, 4.734, -9.998], [-3.195, 1.86, -8.23], [-1.646, 4.674, -8.249], [-0.0, 1.859, -8.09], [-4.87, 4.698, -8.075], [-4.816, 2.786, -7.527], [-1.622, 2.827, -7.517], [-3.225, 0.017, -7.507], [-0.055, 5.59, -7.467], [-3.235, 0.006, -5.551], [-4.847, 2.802, -5.558], [-0.013, -0.003, -5.52], [-1.622, 2.812, -5.558], [-4.857, 4.671, -4.902], [0.004, 1.879, -4.902], [-1.631, 4.671, -4.884], [-3.235, 1.872, -4.893], [-4.858, 4.675, -2.929], [0.0, 1.87, -2.929], [-1.619, 4.675, -2.929], [-3.239, 1.87, -2.929], [-3.239, 0.0, -2.296], [-4.858, 2.805, -2.296], [0.0, 0.0, -2.296], [-1.619, 2.805, -2.296], [-3.239, 0.0, -0.316], [-4.858, 2.805, -0.316], [0.0, 0.0, -0.316], [-1.619, 2.805, -0.316], [-4.858, 4.675, 0.316], [0.0, 1.87, 0.316], [-1.619, 4.675, 0.316], [-3.239, 1.87, 0.316], [-4.858, 4.675, 2.296], [0.0, 1.87, 2.296], [-1.619, 4.675, 2.296], [-3.239, 1.87, 2.296], [-3.239, 0.0, 2.929], [-4.858, 2.805, 2.929], [0.0, 0.0, 2.929], [-1.619, 2.805, 2.929], [-3.245, 0.001, 4.907], [-4.863, 2.808, 4.912], [0.009, 0.003, 4.912], [-1.622, 2.798, 4.915], [-4.855, 4.672, 5.539], [0.001, 1.869, 5.535], [-1.62, 4.678, 5.501], [-3.249, 1.866, 5.531], [-1.641, 2.822, 8.069], [-1.616, 4.687, 7.479], [-4.846, 4.665, 7.531], [-4.864, 2.805, 8.149], [-3.264, 1.858, 7.522], [-3.221, 5.596, 8.147], [0.001, 1.872, 7.529], [-6.478, 5.596, 8.11], [-3.167, 1.807, 10.809], [-3.166, -0.023, 10.128], [-4.893, 2.821, 10.172], [-0.168, 1.859, 10.698], [-6.482, -0.011, 10.094], [-1.676, 2.848, 10.04], [-4.81, 4.795, 10.884], [-1.558, 4.668, 10.948], [-4.988, 2.71, 12.192], [-5.953, 0.527, 12.76], [-2.696, 3.334, 12.749], [-3.602, 1.053, 13.256], [-0.403, 3.898, 13.23], [-4.549, 4.426, 13.898], [-1.309, 1.629, 13.851], [-2.201, 4.997, 14.419], [-5.456, 2.174, 14.475], [-3.159, 2.73, 15.122], [-6.404, 5.534, 15.116], [-0.834, 3.305, 15.657], [-4.067, 0.514, 15.686], [-5.012, 3.87, 16.305], [-1.766, 1.074, 16.283], [-2.671, 4.437, 16.892], [-5.923, 1.623, 16.929], [-3.593, 2.191, 17.516], [-0.356, 4.983, 17.517], [-1.296, 2.742, 18.123], [-4.527, 5.541, 18.122], [-5.461, 3.327, 18.735], [-2.21, 0.519, 18.726], [-3.149, 3.885, 19.339], [-6.393, 1.066, 19.35], [-0.848, 4.435, 19.973], [-4.063, 1.631, 19.917]]}, "structure_relaxed_in_r2scan": {"lattice_angstrom": [[0.0, 5.61, 0.0], [-6.478, 0.0, 0.0], [-1.327, -1.039, 35.748]], "species": ["Ni", "Ni", "Ni", "Ni", "Ni", "Ni", "Ni", "Ni", "Mo", "Mo", "Ni", "O", "O", "O", "O", "Zn", "Zn", "Zn", "Zn", "O", "O", "O", "O", "Zn", "Zn", "Zn", "Zn", "O", "O", "O", "O", "Zn", "Zn", "Zn", "Zn", "O", "O", "O", "O", "Zn", "Zn", "Zn", "Zn", "O", "O", "O", "O", "Zn", "Zn", "Zn", "Zn", "O", "O", "O", "O", "Zn", "Zn", "Zn", "Zn", "O", "O", "O", "O", "Zn", "Zn", "Zn", "Zn", "Zn", "O", "O", "Zn", "O", "Zn", "O", "Zn", "Zn", "O", "O", "Zn", "O", "O", "Zn", "Zn", "Ni", "Ni", "Ni", "Ni", "Ni", "Mo", "Mo", "Ni", "Ni", "Ni", "Ni", "Ni", "Ni", "Ni", "Ni", "Mo", "Mo", "Ni", "Ni", "Ni", "Ni", "Ni", "Ni", "Ni", "Ni", "Mo", "Mo"], "cartesian_positions_angstrom": [[-3.645, 0.444, -15.158], [-0.41, 3.245, -15.174], [-4.585, 3.836, -14.535], [-1.349, 1.028, -14.464], [-5.542, 1.554, -13.92], [-2.256, 4.398, -13.922], [-3.247, 2.151, -13.436], [-6.43, 4.956, -13.291], [-4.051, 5.534, -12.772], [-0.975, 2.736, -12.769], [-4.994, 3.252, -12.279], [-3.338, 5.614, -10.857], [-1.506, 2.786, -10.823], [-0.039, 0.032, -10.666], [-4.825, 2.837, -10.458], [-3.166, 1.879, -10.2], [-1.649, 4.72, -10.247], [-6.416, 1.809, -10.011], [-4.968, 4.732, -10.002], [-3.197, 1.859, -8.203], [-1.654, 4.668, -8.229], [0.001, 1.876, -8.059], [-4.862, 4.696, -8.056], [-4.813, 2.793, -7.521], [-1.625, 2.832, -7.51], [-3.221, 0.016, -7.504], [-0.054, 5.592, -7.499], [-3.235, 0.005, -5.534], [-4.845, 2.801, -5.539], [-0.013, -0.005, -5.526], [-1.621, 2.811, -5.538], [-4.86, 4.674, -4.912], [0.005, 1.873, -4.912], [-1.626, 4.674, -4.891], [-3.233, 1.872, -4.896], [-4.858, 4.675, -2.929], [0.0, 1.87, -2.929], [-1.619, 4.675, -2.929], [-3.239, 1.87, -2.929], [-3.239, 0.0, -2.296], [-4.858, 2.805, -2.296], [0.0, 0.0, -2.296], [-1.619, 2.805, -2.296], [-3.239, 0.0, -0.316], [-4.858, 2.805, -0.316], [0.0, 0.0, -0.316], [-1.619, 2.805, -0.316], [-4.858, 4.675, 0.316], [0.0, 1.87, 0.316], [-1.619, 4.675, 0.316], [-3.239, 1.87, 0.316], [-4.858, 4.675, 2.296], [0.0, 1.87, 2.296], [-1.619, 4.675, 2.296], [-3.239, 1.87, 2.296], [-3.239, 0.0, 2.929], [-4.858, 2.805, 2.929], [0.0, 0.0, 2.929], [-1.619, 2.805, 2.929], [-3.24, -0.003, 4.893], [-4.856, 2.804, 4.897], [0.015, -0.004, 4.898], [-1.621, 2.791, 4.902], [-4.848, 4.667, 5.552], [0.008, 1.866, 5.541], [-1.616, 4.675, 5.509], [-3.247, 1.861, 5.546], [-1.631, 2.811, 8.081], [-1.607, 4.679, 7.468], [-4.83, 4.659, 7.523], [-4.858, 2.802, 8.188], [-3.261, 1.851, 7.516], [-3.207, 5.59, 8.179], [0.013, 1.865, 7.513], [-6.466, 5.588, 8.126], [-3.153, 1.804, 10.836], [-3.134, -0.038, 10.142], [-4.883, 2.808, 10.176], [-0.157, 1.821, 10.735], [-6.459, -0.038, 10.086], [-1.654, 2.812, 10.03], [-4.785, 4.791, 10.917], [-1.518, 4.621, 10.947], [-4.997, 2.718, 12.224], [-5.967, 0.505, 12.786], [-2.718, 3.338, 12.767], [-3.607, 1.054, 13.26], [-0.442, 3.882, 13.242], [-4.576, 4.434, 13.922], [-1.337, 1.623, 13.879], [-2.218, 4.998, 14.424], [-5.474, 2.162, 14.478], [-3.188, 2.75, 15.142], [-6.427, 5.541, 15.134], [-0.848, 3.306, 15.673], [-4.072, 0.511, 15.701], [-5.031, 3.884, 16.327], [-1.778, 1.088, 16.31], [-2.686, 4.448, 16.916], [-5.932, 1.634, 16.942], [-3.605, 2.2, 17.541], [-0.371, 4.997, 17.543], [-1.306, 2.774, 18.15], [-4.539, 5.573, 18.158], [-5.463, 3.332, 18.759], [-2.214, 0.518, 18.756], [-3.158, 3.918, 19.37], [-6.389, 1.099, 19.377], [-0.843, 4.458, 19.989], [-4.052, 1.657, 19.944]]}}, {"contact_face": "(110)", "contact_strains_percent": [0.5, -4.0], "area_angstrom2": 54.5, "formula": "Mo12Ni49O54Zn54", "electron_barrier_eV": 0.22, "hole_barrier_eV": 2.28, "interface_energy_J_per_m2": 2.19, "rough_electron_barrier_at_the_opposite_face_eV": 0.05, "k_mesh": [4, 4, 1], "largest_force_eV_per_angstrom": 0.09, "relaxation_settled": true, "thickest_mixed_layer_angstrom": 0.0, "contact_atoms": 61, "contact_atoms_over_3.6_angstrom_from_the_semiconductors": 40, "structure_from_the_learned_potential": {"lattice_angstrom": [[-6.478, 0.0, 0.0], [1.619, -8.415, 0.0], [-0.375, -0.003, 36.339]], "species": ["Ni", "Ni", "Ni", "Ni", "Ni", "Ni", "Ni", "Ni", "Mo", "Mo", "Mo", "Mo", "Ni", "Ni", "Ni", "Ni", "Ni", "Ni", "Ni", "Ni", "Ni", "O", "O", "O", "O", "O", "Zn", "Zn", "Zn", "Zn", "O", "Zn", "Zn", "O", "O", "O", "O", "O", "O", "Zn", "Zn", "Zn", "Zn", "Zn", "Zn", "O", "O", "O", "O", "O", "O", "Zn", "Zn", "Zn", "Zn", "Zn", "Zn", "O", "O", "O", "O", "O", "O", "Zn", "Zn", "Zn", "Zn", "Zn", "Zn", "O", "O", "O", "O", "O", "O", "Zn", "Zn", "Zn", "Zn", "Zn", "Zn", "O", "O", "O", "O", "O", "O", "Zn", "Zn", "Zn", "Zn", "Zn", "Zn", "O", "O", "O", "O", "O", "O", "Zn", "Zn", "Zn", "Zn", "Zn", "Zn", "Zn", "O", "O", "O", "O", "O", "O", "Zn", "Zn", "Zn", "Zn", "Zn", "Zn", "O", "O", "O", "O", "O", "Zn", "O", "Zn", "Zn", "Zn", "Zn", "Ni", "Ni", "Ni", "Ni", "Ni", "Ni", "Ni", "Ni", "Mo", "Mo", "Mo", "Mo", "Ni", "Ni", "Ni", "Ni", "Ni", "Ni", "Ni", "Ni", "Ni", "Ni", "Ni", "Ni", "Ni", "Ni", "Ni", "Ni", "Mo", "Mo", "Mo", "Mo", "Ni", "Ni", "Ni", "Ni", "Ni", "Ni", "Ni", "Ni"], "cartesian_positions_angstrom": [[-4.588, -1.073, -15.841], [-0.916, -3.178, -15.805], [-0.146, -7.369, -15.811], [-3.656, -5.338, -15.686], [-4.379, -7.627, -15.016], [-5.085, -3.365, -14.971], [-2.302, -1.243, -14.988], [-1.359, -5.451, -14.862], [-2.131, -7.62, -14.203], [-2.798, -3.549, -14.111], [0.013, -1.486, -14.128], [1.041, -5.674, -14.012], [-0.484, -3.77, -13.44], [0.208, -7.999, -13.477], [-4.143, -1.528, -13.466], [-3.184, -5.642, -12.86], [-4.778, -3.581, -12.536], [-4.099, -8.112, -12.571], [-1.865, -1.947, -12.534], [-0.724, -5.974, -12.466], [-1.564, -8.363, -12.03], [-3.254, -5.576, -10.895], [-1.618, -2.664, -10.781], [-4.861, -2.932, -10.757], [-4.702, -8.372, -10.754], [-0.113, -5.665, -10.7], [-4.877, -6.487, -10.188], [-0.078, -3.758, -10.206], [-3.163, -3.726, -10.168], [-4.853, -1.083, -10.093], [-3.229, 0.01, -10.203], [-1.455, -0.832, -10.043], [-1.762, -6.474, -9.968], [-4.859, -6.521, -8.201], [-0.016, -3.751, -8.218], [-3.223, -3.734, -8.198], [-4.878, -0.98, -8.117], [-1.558, -0.93, -8.089], [-1.655, -6.508, -8.036], [-3.237, -0.024, -7.549], [-4.874, -2.847, -7.522], [0.005, -5.598, -7.51], [-1.606, -2.81, -7.511], [-4.816, -8.377, -7.483], [-3.285, -5.572, -7.467], [-3.25, -5.599, -5.514], [-4.861, -2.816, -5.552], [0.001, -5.605, -5.542], [-1.618, -2.807, -5.543], [-1.618, -8.42, -5.554], [0.01, 0.012, -5.52], [-4.867, -6.539, -4.89], [-0.002, -3.741, -4.898], [-1.622, -6.555, -4.914], [-3.238, -3.728, -4.895], [-4.849, -0.942, -4.909], [-1.618, -0.931, -4.911], [-4.858, -6.545, -2.929], [0.0, -3.74, -2.929], [-1.619, -6.545, -2.929], [-3.239, -3.74, -2.929], [-4.858, -0.935, -2.929], [-1.619, -0.935, -2.929], [-3.239, -5.61, -2.296], [-4.858, -2.805, -2.296], [0.0, -5.61, -2.296], [-1.619, -2.805, -2.296], [-1.619, -8.415, -2.296], [0.0, 0.0, -2.296], [-3.239, -5.61, -0.316], [-4.858, -2.805, -0.316], [0.0, -5.61, -0.316], [-1.619, -2.805, -0.316], [-1.619, -8.415, -0.316], [0.0, 0.0, -0.316], [-4.858, -6.545, 0.316], [0.0, -3.74, 0.316], [-1.619, -6.545, 0.316], [-3.239, -3.74, 0.316], [-4.858, -0.935, 0.316], [-1.619, -0.935, 0.316], [-4.858, -6.545, 2.296], [0.0, -3.74, 2.296], [-1.619, -6.545, 2.296], [-3.239, -3.74, 2.296], [-4.858, -0.935, 2.296], [-1.619, -0.935, 2.296], [-3.239, -5.61, 2.929], [-4.858, -2.805, 2.929], [0.0, -5.61, 2.929], [-1.619, -2.805, 2.929], [-1.619, -8.415, 2.929], [0.0, 0.0, 2.929], [-3.244, -5.617, 4.909], [-4.856, -2.802, 4.915], [-0.003, -5.602, 4.933], [-1.616, -2.805, 4.921], [-1.616, -8.409, 4.9], [-0.01, -0.007, 4.91], [-4.857, -6.558, 5.524], [0.006, -3.726, 5.54], [-1.63, -6.554, 5.528], [-3.238, -3.75, 5.507], [-4.853, -0.923, 5.508], [-1.633, -0.932, 5.536], [-1.658, -2.8, 8.103], [-4.835, -0.901, 7.483], [-1.646, -6.555, 7.517], [-3.238, -3.769, 7.494], [-1.659, -0.935, 7.526], [-4.854, -6.585, 7.519], [0.024, -3.701, 7.558], [-0.008, -5.626, 8.007], [-0.004, -0.06, 8.117], [-4.788, -2.743, 8.09], [-3.256, -5.617, 8.145], [-1.633, -8.405, 8.221], [0.126, -3.591, 10.354], [-0.012, -5.593, 9.984], [-0.013, -0.202, 10.093], [-4.728, -2.642, 10.086], [-3.267, 0.018, 10.209], [-3.329, -5.616, 10.145], [-4.894, -6.784, 10.657], [-1.66, -2.86, 10.121], [-1.645, -1.029, 10.93], [-1.738, -6.518, 10.866], [-3.327, -3.696, 10.979], [-4.847, -0.888, 11.105], [0.173, -5.346, 11.95], [-1.242, -3.399, 12.476], [-3.93, -5.514, 12.567], [-0.331, -7.647, 12.604], [-5.339, -3.509, 13.207], [-4.488, -7.822, 13.215], [-2.7, -1.518, 13.204], [-1.691, -5.695, 13.353], [-0.316, -1.628, 13.922], [-2.271, -7.988, 14.03], [-3.085, -3.769, 14.1], [0.653, -5.877, 14.175], [-0.737, -3.944, 14.882], [-4.482, -1.863, 14.868], [-3.548, -6.068, 14.96], [0.043, -8.181, 14.947], [-2.144, -2.032, 15.664], [-4.168, -8.344, 15.678], [-4.939, -4.138, 15.758], [-1.281, -6.256, 15.74], [-2.621, -4.341, 16.523], [1.022, -6.457, 16.571], [-3.493, -0.138, 16.463], [0.148, -2.219, 16.433], [-4.021, -2.424, 17.3], [-0.333, -4.519, 17.331], [-3.181, -6.626, 17.315], [-1.203, -0.322, 17.301], [-4.504, -4.734, 18.194], [-0.885, -6.816, 18.146], [-5.377, -0.516, 18.09], [-1.714, -2.617, 18.112], [-2.186, -4.917, 19.008], [-5.073, -7.031, 18.98], [-3.073, -0.71, 18.937], [-5.884, -2.814, 18.936], [-3.592, -3.003, 19.784], [0.119, -5.1, 19.853], [-2.794, -7.199, 19.718], [-0.796, -0.906, 19.756]]}, "structure_relaxed_in_r2scan": {"lattice_angstrom": [[-6.478, 0.0, 0.0], [1.619, -8.415, 0.0], [-0.383, -0.007, 36.383]], "species": ["Ni", "Ni", "Ni", "Ni", "Ni", "Ni", "Ni", "Ni", "Mo", "Mo", "Mo", "Mo", "Ni", "Ni", "Ni", "Ni", "Ni", "Ni", "Ni", "Ni", "Ni", "O", "O", "O", "O", "O", "Zn", "Zn", "Zn", "Zn", "O", "Zn", "Zn", "O", "O", "O", "O", "O", "O", "Zn", "Zn", "Zn", "Zn", "Zn", "Zn", "O", "O", "O", "O", "O", "O", "Zn", "Zn", "Zn", "Zn", "Zn", "Zn", "O", "O", "O", "O", "O", "O", "Zn", "Zn", "Zn", "Zn", "Zn", "Zn", "O", "O", "O", "O", "O", "O", "Zn", "Zn", "Zn", "Zn", "Zn", "Zn", "O", "O", "O", "O", "O", "O", "Zn", "Zn", "Zn", "Zn", "Zn", "Zn", "O", "O", "O", "O", "O", "O", "Zn", "Zn", "Zn", "Zn", "Zn", "Zn", "Zn", "O", "O", "O", "O", "O", "O", "Zn", "Zn", "Zn", "Zn", "Zn", "Zn", "O", "O", "O", "O", "O", "Zn", "O", "Zn", "Zn", "Zn", "Zn", "Ni", "Ni", "Ni", "Ni", "Ni", "Ni", "Ni", "Ni", "Mo", "Mo", "Mo", "Mo", "Ni", "Ni", "Ni", "Ni", "Ni", "Ni", "Ni", "Ni", "Ni", "Ni", "Ni", "Ni", "Ni", "Ni", "Ni", "Ni", "Mo", "Mo", "Mo", "Mo", "Ni", "Ni", "Ni", "Ni", "Ni", "Ni", "Ni", "Ni"], "cartesian_positions_angstrom": [[-4.586, -1.046, -15.834], [-0.922, -3.16, -15.802], [-0.147, -7.347, -15.804], [-3.663, -5.319, -15.691], [-4.357, -7.596, -15.002], [-5.08, -3.356, -14.974], [-2.298, -1.241, -14.96], [-1.372, -5.442, -14.856], [-2.114, -7.607, -14.201], [-2.812, -3.522, -14.159], [0.018, -1.441, -14.177], [0.999, -5.645, -14.07], [-0.482, -3.721, -13.447], [0.217, -7.978, -13.46], [-4.151, -1.53, -13.46], [-3.211, -5.657, -12.883], [-4.783, -3.573, -12.539], [-4.101, -8.103, -12.558], [-1.876, -1.943, -12.53], [-0.754, -5.917, -12.474], [-1.588, -8.34, -12.024], [-3.269, -5.588, -10.89], [-1.609, -2.676, -10.79], [-4.856, -2.953, -10.743], [-4.702, -8.383, -10.742], [-0.122, -5.676, -10.702], [-4.887, -6.495, -10.188], [-0.071, -3.771, -10.203], [-3.155, -3.742, -10.17], [-4.851, -1.096, -10.095], [-3.217, -0.01, -10.189], [-1.45, -0.853, -10.03], [-1.773, -6.488, -9.975], [-4.863, -6.529, -8.194], [-0.016, -3.76, -8.211], [-3.218, -3.74, -8.194], [-4.878, -0.99, -8.113], [-1.553, -0.939, -8.076], [-1.661, -6.515, -8.038], [-3.236, -0.031, -7.556], [-4.87, -2.857, -7.524], [-0.001, -5.609, -7.51], [-1.603, -2.818, -7.503], [-4.81, -8.382, -7.479], [-3.287, -5.579, -7.468], [-3.251, -5.601, -5.512], [-4.861, -2.821, -5.55], [-0.001, -5.609, -5.539], [-1.617, -2.81, -5.535], [-1.617, -8.423, -5.555], [0.013, 0.009, -5.514], [-4.867, -6.54, -4.889], [-0.0, -3.744, -4.897], [-1.624, -6.557, -4.915], [-3.238, -3.73, -4.894], [-4.846, -0.945, -4.91], [-1.617, -0.93, -4.912], [-4.858, -6.545, -2.929], [0.0, -3.74, -2.929], [-1.619, -6.545, -2.929], [-3.239, -3.74, -2.929], [-4.858, -0.935, -2.929], [-1.619, -0.935, -2.929], [-3.239, -5.61, -2.296], [-4.858, -2.805, -2.296], [0.0, -5.61, -2.296], [-1.619, -2.805, -2.296], [-1.619, -8.415, -2.296], [0.0, 0.0, -2.296], [-3.239, -5.61, -0.316], [-4.858, -2.805, -0.316], [0.0, -5.61, -0.316], [-1.619, -2.805, -0.316], [-1.619, -8.415, -0.316], [0.0, 0.0, -0.316], [-4.858, -6.545, 0.316], [0.0, -3.74, 0.316], [-1.619, -6.545, 0.316], [-3.239, -3.74, 0.316], [-4.858, -0.935, 0.316], [-1.619, -0.935, 0.316], [-4.858, -6.545, 2.296], [0.0, -3.74, 2.296], [-1.619, -6.545, 2.296], [-3.239, -3.74, 2.296], [-4.858, -0.935, 2.296], [-1.619, -0.935, 2.296], [-3.239, -5.61, 2.929], [-4.858, -2.805, 2.929], [0.0, -5.61, 2.929], [-1.619, -2.805, 2.929], [-1.619, -8.415, 2.929], [0.0, 0.0, 2.929], [-3.243, -5.617, 4.902], [-4.853, -2.803, 4.906], [0.0, -5.598, 4.924], [-1.616, -2.807, 4.911], [-1.614, -8.408, 4.892], [-0.011, -0.008, 4.903], [-4.856, -6.557, 5.528], [0.007, -3.722, 5.548], [-1.626, -6.55, 5.53], [-3.237, -3.749, 5.517], [-4.852, -0.923, 5.509], [-1.633, -0.935, 5.54], [-1.656, -2.804, 8.132], [-4.837, -0.903, 7.471], [-1.637, -6.552, 7.507], [-3.236, -3.768, 7.497], [-1.662, -0.944, 7.515], [-4.853, -6.586, 7.511], [0.027, -3.691, 7.552], [-0.001, -5.617, 8.02], [-0.007, -0.065, 8.124], [-4.783, -2.738, 8.119], [-3.25, -5.623, 8.157], [-1.634, -8.405, 8.221], [0.125, -3.588, 10.393], [0.004, -5.577, 9.982], [-0.039, -0.203, 10.084], [-4.73, -2.638, 10.105], [-3.282, 0.012, 10.188], [-3.306, -5.64, 10.136], [-4.891, -6.782, 10.662], [-1.675, -2.868, 10.14], [-1.677, -1.026, 10.934], [-1.714, -6.534, 10.872], [-3.338, -3.73, 10.984], [-4.867, -0.856, 11.117], [0.179, -5.359, 11.978], [-1.235, -3.405, 12.489], [-3.95, -5.533, 12.602], [-0.312, -7.643, 12.624], [-5.334, -3.518, 13.224], [-4.461, -7.845, 13.208], [-2.65, -1.516, 13.23], [-1.7, -5.706, 13.332], [-0.292, -1.624, 13.956], [-2.26, -8.0, 14.052], [-3.086, -3.783, 14.102], [0.66, -5.9, 14.186], [-0.74, -3.944, 14.87], [-4.474, -1.866, 14.848], [-3.541, -6.078, 14.991], [0.051, -8.182, 14.971], [-2.133, -2.033, 15.675], [-4.149, -8.348, 15.703], [-4.934, -4.139, 15.755], [-1.268, -6.258, 15.751], [-2.616, -4.336, 16.538], [1.03, -6.457, 16.61], [-3.484, -0.135, 16.499], [0.158, -2.218, 16.47], [-4.015, -2.413, 17.312], [-0.333, -4.519, 17.342], [-3.17, -6.618, 17.348], [-1.2, -0.325, 17.335], [-4.511, -4.717, 18.205], [-0.881, -6.814, 18.179], [-5.378, -0.502, 18.131], [-1.716, -2.612, 18.144], [-2.204, -4.907, 19.018], [-5.078, -7.012, 19.02], [-3.083, -0.697, 18.971], [-5.894, -2.798, 18.968], [-3.604, -2.986, 19.805], [0.097, -5.082, 19.864], [-2.797, -7.186, 19.748], [-0.804, -0.881, 19.787]]}}], "notes_on_the_results": {"notes": ["at electron barriers under 0.37 eV the Fermi level is inside r²SCAN's own conduction band, whose electrons may hold the barrier up"]}, "run_times": ["structure search with the learned potential PET-MAD, 2 runs (110 to 169 atoms): 705 to 1,286 s each on 16 vCPUs (AMD EPYC).", "r²SCAN relaxation in our DFT code, 2 runs (110 to 169 atoms): 161 to 285 s each on 16 vCPUs (AMD EPYC).", "r²SCAN single point in our DFT code (110 atoms): 1,131 s on 16 vCPUs (Intel Xeon).", "r²SCAN single point in our DFT code (169 atoms): 325 s on 16 vCPUs (AMD EPYC)."]}